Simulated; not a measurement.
{"formula": "Bi2Te3", "space_group": "R-3m", "property": "a first look at the phonon spectrum and its stability", "method": {"name": "harmonic phonons in a learned potential, starting from the crystal as relaxed in r²SCAN+rVV10", "program": "the learned potential PET-OMat", "settings": {"potential": "PET-OMat"}, "run_in": "PET-OMat", "by_quantity": ["standard entropy: PET-OMat, harmonic, on a structure that the potential relaxed and DFT didn't, at 298 K", "heat capacity: PET-OMat, harmonic, at constant volume, on a structure that the potential relaxed and DFT didn't, at 298 K", "highest phonon at Γ without LO–TO splitting: PET-OMat, harmonic, on a structure that the potential relaxed and DFT didn't"], "in_general": "The potential, and not DFT, relaxes the crystal. Force constants come from moving each atom in a supercell. A potential has no electric fields or spins, so the LO–TO splitting is missing. In PET-MAD, 14 of 217 non-magnetic crystals known at room temperature have imaginary modes, and nine in ten of the stable ones' entropies lie within 8% of measured ones (CRC Handbook; Robie and Hemingway, 1995). The potential gives the forces, and no DFT is run. Our own scripts relax the crystal, and find the force constants and frequencies at the calculated wavevectors. phonopy interpolates, and the scripts sum over its modes.", "caveats": ["The potential has no electric fields, so a polar insulator's LO–TO splitting is missing, and the top of its spectrum may be too low. PET-OMat learned no dispersion forces, so the low modes that move whole layers, chains or molecules are unsure."]}, "notes": ["Dispersion: every mode's frequency in cm⁻¹ along three lines from Γ, in the reciprocal axes of the conventional cell, up to the wave that doubles the primitive cell. A point with * is interpolated."], "caution": "Some of these results are doubtful; see the notes after them.", "values": {"has_no_imaginary_phonon_by_a_learned_potential": true, "lowest_optical_phonon_at_Γ_(negative_if_imaginary)_by_a_learned_potential_in_cm⁻¹": 33, "highest_phonon_at_Γ_without_the_LO_shift_by_a_learned_potential_in_cm⁻¹": 131, "lowest_phonon_among_the_waves_that_double_the_cell_(negative_if_imaginary)_by_a_learned_potential_in_cm⁻¹": 5, "most_imaginary_phonon_(negative_or_0_if_there_is_none)_by_a_learned_potential_in_cm⁻¹": 0, "top_of_the_phonon_spectrum_by_a_learned_potential_in_cm⁻¹": 136, "mean_phonon_frequency_by_a_learned_potential_in_cm⁻¹": 75, "ratio_of_the_lowest_phonon_gap's_upper_edge_to_its_lower_(1_if_there_is_no_gap)_by_a_learned_potential": 1, "zero-point_energy_by_a_learned_potential_in_meV_per_atom": 13.9, "vibrational_entropy_at_298_K_by_a_learned_potential_in_J/(K·mol_of_atoms)": 53.2, "harmonic_heat_capacity_at_298_K_by_a_learned_potential_in_J/(K·mol_of_atoms)": 24.6}, "structure": {"cell": {"a": 4.393, "c": 31.47}, "sites": [["Bi", "6c", 0, 0, 0.3982], ["Te", "3a", 0, 0, 0], ["Te", "6c", 0, 0, 0.2141]], "relaxed_in": "r²SCAN+rVV10", "starting_structure": "a measured one from the Crystallography Open Database"}, "notes_on_the_results": {"notes": ["Harmonic phonons in the learned potential PET-OMat, which learned PBE, from moving each atom in a supercell at least 17 Å across. The potential itself relaxed the crystal, to 37.14 Å³ per atom, and every value here is for that structure, which DFT didn't relax. The potential has no electric fields, so a polar insulator's LO–TO splitting is missing, and the top of its spectrum may be too low. PET-OMat learned no dispersion forces, so the low modes that move whole layers, chains or molecules are unsure.", "Stability: no mode is imaginary at the wavevectors that were calculated, and the interpolation finds none between them, though it can miss a weak instability to a uniform strain. But the mode of 5 cm⁻¹ at q = (0, 0, 3/2) is within the calculation's noise of zero, and so might be imaginary. Here q is in the reciprocal axes of the conventional cell.", "At Γ the optical modes are at 33 (×2), 52, 63 (×2), 101 (×2), 105 (×2), 106, 122 and 131 cm⁻¹. The whole spectrum's top is 136 cm⁻¹.", "On the zone's boundary, where a wave doubles the cell, the lowest mode at each point is 5 cm⁻¹ at q = (0, 0, 3/2), 24 cm⁻¹ at q = (0, 1/2, 1) and 24 cm⁻¹ at q = (1/2, 0, 1/2). The softest has 50% of its kinetic energy on Te and 50% on Bi, and moves the atoms mostly along c.", "The spectrum has no gap wider than 6 cm⁻¹.", "The mean frequency is 75 cm⁻¹. By element it is 64 for Bi and 82 for Te. At 298 K the root-mean-square displacement along one axis, averaged over all directions, is 0.146 Å for Bi and 0.140 Å for Te. No displacement here counts as a value, and each may be far off, since they rest on a mode that is too near zero beside the calculation's noise.", "The zero-point energy is 13.9 meV per atom, and the vibrational free energy, with it, is −86 meV per atom at 298 K, −283 at 600 K and −604 at 1000 K. At 298 K the entropy is 53.2 and the heat capacity at constant volume 24.6 J/(K·mol of atoms), which is 99% of 3R. These leave out anharmonicity, thermal expansion and any part of the electrons or spins.", "Along (ζ, 0, 0), ζ = 0: 0 (×3), 33 (×2), 52, 63 (×2), 101 (×2), 105 (×2), 106, 122, 131; ζ = 3/8*: 27, 35, 42, 43, 54, 60, 65, 73, 80, 94, 99, 101, 106, 111, 129; ζ = 3/4: 25, 27, 34, 38, 51, 56, 67, 69, 90, 98, 100, 109, 111, 117, 128; ζ = 9/8*: 13, 17, 28, 33, 41, 50, 69, 80, 92, 101, 103, 106, 113, 122, 131; ζ = 3/2: 24, 34, 46, 49, 51, 63, 68 (×2), 93, 94, 97, 100, 100, 110, 125.", "Along (ζ, ζ, 0), ζ = 0: as above; ζ = 1/6*: 29, 30, 37, 43, 49, 56, 65, 77, 80, 98, 99, 108, 113, 114, 123; ζ = 1/4: 32, 36, 50, 50, 53, 61, 66, 68, 87, 100, 100, 103, 108, 108, 114; ζ = 1/3*: 37, 38, 49, 54, 54, 58, 71, 73, 75, 100, 100, 105, 107, 108, 111; ζ = 1/2: 24, 34, 46, 49, 51, 63, 68 (×2), 93, 94, 97, 100, 100, 110, 125.", "Along (0, 0, ζ), ζ = 0: as above; ζ = 3/8*: 2, 3 (×2), 33 (×2), 52, 64 (×2), 101 (×2), 105 (×2), 108, 122, 132; ζ = 3/4*: 4, 5 (×2), 33 (×2), 52, 66 (×2), 101 (×2), 105 (×2), 110, 124, 134; ζ = 9/8*: 5, 7 (×2), 33 (×2), 52, 68 (×2), 102 (×2), 104 (×2), 112, 127, 136; ζ = 3/2: 5, 7 (×2), 33 (×2), 52, 68 (×2), 102 (×2), 104 (×2), 112, 129, 136."]}, "run_times": {"this_calculation": ["The learned potential PET-OMat, relaxation, and finite-displacement phonons in a supercell (160 atoms, 30 displacements): 21 s on 4 vCPUs (AMD EPYC).", "phonopy, phonon spectrum and thermal properties from given force constants (5 atoms): 1 s on 4 vCPUs (AMD EPYC).", "phonopy, phonon dispersion from given force constants (5 atoms): 1 s on 4 vCPUs (AMD EPYC).", "Together these used 92 vCPU-seconds."]}}